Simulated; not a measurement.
{"formula": "Ba4GaSn", "space_group": "P-1", "property": "relaxed structure and formation energy", "method": {"name": "r²SCAN", "program": "dft", "known_error": "On alloys and other crystals with few anions or none in our tests, it missed measured formation enthalpies by 0.05 eV per atom and volumes by 1.5% on average. Its competing phases and elements may have used any of our builds. Put on one zero, their energies agreed within 0.13 meV per atom in nine of ten, but about one magnetic run in fifty ended in another state."}, "notes": ["A learned potential took the relaxation's first steps, and DFT finished it. No distortion of lower symmetry was looked for, except any that an order of spins or orbitals brings, so the crystal may be unstable against one.", "The values with spin–orbit coupling rest on a further run, with no atom moved and the spins started along c. All the others leave it out.", "The hull is built from a list of measured and predicted phases of these elements, in the same method. Most of those were relaxed by a learned potential and then loosely by DFT, which in a few left the potential's cell as it was.", "The states at the Fermi level are averaged over about 0.1 eV.", "A label such as Ba1 counts that element's sites, in the structure's order.", "The formation energy is relative to bcc Ba, α-Ga and grey Sn.", "Our list of phases has no other structure of this formula, so none was compared.", "r²SCAN puts grey tin, the reference for Sn, about 0.1 eV per atom too far below white tin, the metal (against the real difference in Mehl et al., arXiv:2010.07168). So a metal's formation energy can be about 0.1 eV too high for each Sn atom, as our fit to measured intermetallics also finds, with a wide scatter. That changes its energy above the hull only where elemental Sn is a competing phase."], "caution": "Some of these results are doubtful; see the notes after them.", "structure": {"cell": {"a": 7.418, "b": 9.974, "c": 31.131, "alpha": 87.49, "beta": 88.73, "gamma": 70.74}, "sites": [["Ba", "2i", 0.1029, 0.0964, 0.3627], ["Ba", "2i", 0.1059, 0.095, 0.862], ["Ba", "2i", 0.1474, 0.4603, 0.6807], ["Ba", "2i", 0.1478, 0.456, 0.1797], ["Ba", "2i", 0.1652, 0.4441, 0.5534], ["Ba", "2i", 0.1717, 0.4453, 0.0517], ["Ba", "2i", 0.2323, 0.8081, 0.9768], ["Ba", "2i", 0.2355, 0.8054, 0.4777], ["Ba", "2i", 0.2647, 0.6916, 0.2719], ["Ba", "2i", 0.2667, 0.6943, 0.7732], ["Ba", "2i", 0.3309, 0.0536, 0.1976], ["Ba", "2i", 0.3318, 0.0571, 0.6971], ["Ba", "2i", 0.3517, 0.0421, 0.0696], ["Ba", "2i", 0.3528, 0.0415, 0.5696], ["Ba", "2i", 0.3937, 0.4054, 0.8878], ["Ba", "2i", 0.3974, 0.4023, 0.3871], ["Ga", "2i", 0.0735, 0.7525, 0.8754], ["Ga", "2i", 0.0762, 0.7513, 0.3748], ["Ga", "2i", 0.4236, 0.7474, 0.375], ["Ga", "2i", 0.4261, 0.7479, 0.8747], ["Sn", "2i", 0.201, 0.206, 0.9675], ["Sn", "2i", 0.2025, 0.2067, 0.4679], ["Sn", "2i", 0.297, 0.2944, 0.782], ["Sn", "2i", 0.298, 0.2921, 0.2824]], "relaxed_in": "r²SCAN", "before_relaxation": {"source": "a calculated one from the Alexandria database", "space_group": "C2/c", "cell": {"a": 10.851, "b": 15.762, "c": 7.719, "beta": 121.27}, "sites": [["Ba", "8f", 0.1195, 0.1742, 0.0775], ["Ba", "8f", 0.2012, 0.4437, 0.2741], ["Ga", "4e", 0, 0.0045, 0.25], ["Sn", "4e", 0, 0.6364, 0.25]]}}, "values": {"formation_energy_eV_per_atom": -0.497, "energy_above_hull_meV_per_atom": 54, "cohesive_energy_eV_per_atom": 2.87, "band_gap_eV": 0.0, "states_at_fermi_level_per_eV_per_atom": 0.34, "unenhanced_sommerfeld_coefficient_mJ_per_K2_per_mol_of_atoms": 0.81, "density_g_per_cm3": 4.51, "volume_Å3_per_atom": 45.25, "magnetic_order": "ferromagnetic", "kind_of_order_is_decided_in_this_method": true, "net_moment_μB_per_formula_unit": 0.93, "formation_energy_with_spin_orbit_eV_per_atom": -0.499, "band_gap_with_spin_orbit_eV": 0.0, "states_at_fermi_level_with_spin_orbit_per_eV_per_atom": 0.35, "dimensions_of_bonding": 3, "is_polar": false, "nearest_neighbours_Å": {"Ga–Ga": 2.56, "Ba–Ga": 3.45, "Ba–Sn": 3.52}, "neighbours": {"Ba1, Ba2, Ba7, Ba15 and Ba16": "2 Ga at 3.46 to 3.52 Å, 2 Sn at 3.65 to 3.90 Å and 7 Ba at 4.06 to 4.52 Å [more Sn from 4.54 Å]", "Ba3, Ba4, Ba5, Ba13 and Ba14": "2 Sn at 3.52 to 3.69 Å, 2 Ga at 3.56 to 3.74 Å and 8 Ba at 3.81 to 4.60 Å", "Ba6, Ba11 and Ba12": "2 Sn at 3.57 to 3.70 Å, 2 Ga at 3.73 to 3.76 Å and 7 Ba at 3.81 to 4.47 Å", "Ba8, Ba9 and Ba10": "2 Ga at 3.45 to 3.57 Å, 2 Sn at 3.67 to 3.93 Å and 8 Ba at 4.06 to 4.63 Å [1 more Sn at 4.48 to 4.53 Å]", "Ga1, Ga2, Ga3 and Ga4": "1 Ga at 2.56 to 2.60 Å and 8 Ba at 3.45 to 3.76 Å", "Sn1, Sn2, Sn3 and Sn4": "8 Ba at 3.52 to 3.93 Å [1 more Ba at 4.48 to 4.54 Å]"}, "lowest_mixture_of_other_formulas": [{"formula": "Ba2Sn", "space_group": "Pnma", "share_of_atoms": 0.5, "formation_energy_eV_per_atom": -0.769, "structure_is_from": "the Materials Project"}, {"formula": "Ba8Ga7", "space_group": "P2_13", "share_of_atoms": 0.357, "formation_energy_eV_per_atom": -0.468, "structure_is_from": "the Materials Project"}, {"formula": "Ba", "share_of_atoms": 0.143}], "energy_above_that_mixture_meV_per_atom": 54}, "notes_on_the_results": {"notes": ["The crystal's relaxation began in space group C2/c with 12 atoms in the primitive cell, and didn't keep that symmetry.", "DFT often gives a metal weak moments that the real one lacks, so this one's may not be real."]}, "run_times": {"relaxation_and_ground_state": ["The learned potential PET-MAD, first guess at the structure, which DFT may not use (12 atoms): 16 s on 4 vCPUs (AMD EPYC).", "r²SCAN single point, 2 runs (12 atoms): 16 s (60 k-points, light settings) and 34 s (3×3×3 k-mesh, spin-polarised) on 4 vCPUs (AMD EPYC).", "r²SCAN single point, 23 runs (spin-polarised, light settings): from 11 s (12 atoms, 80 k-points) to 88 s (48 atoms, 20 k-points) on 16 vCPUs (AMD EPYC), summing to 14 min.", "r²SCAN relaxation, 14 runs (spin-polarised): from 49 s (12 atoms, 80 k-points, 6 steps) to 13 min (48 atoms, 20 k-points, 15 steps) on 16 vCPUs, summing to 58 min.", "r²SCAN single point with band energies (48 atoms, 64 k-points, bands at 97 k-points, spin-polarised): 12 min on 16 vCPUs (AMD EPYC).", "r²SCAN single point with density of states (48 atoms, 12 k-points, 96-point k-mesh for the density of states, spin-polarised): 3.1 min on 16 vCPUs (AMD EPYC).", "r²SCAN+SOC single point with density of states (48 atoms, 12 k-points, 96-point k-mesh for the density of states): 9.0 min on 16 vCPUs (AMD EPYC).", "Together these used 26 vCPU-hours."]}}